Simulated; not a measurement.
{"property": "binding energies and charge levels of a defect pair", "host": "zinc-blende GaAs", "formula": "GaAs", "space_group": "F-43m", "defect": "In on a site of Ga next to N on a site of As", "symbol": "In_Ga–N_As", "method": "The defects' values and the gaps are calculated by DFT, and not measured. The main ones are the hybrid HSE06's, with r²SCAN's beside them where those were obtained. The program is the DFT code, a plane-wave PAW code, at 420 eV, with one mean-value k-point in each supercell. In every functional the cell is held at r²SCAN's lattice, and the host's sites and the distances between them are r²SCAN's. At each charge r²SCAN relaxed many starts in the small cell (sites, bonds made or broken, spins and random moves), and the best of those in the main cell. HSE06 then relaxed the best few at the charges that might be stable, with further starts where a carrier might settle on one atom. In the main cell the lowest states' energies add r²SCAN's change from that k-point to a 2×2×2 mesh. Charged cells have Kumagai and Oba's correction (Phys. Rev. B 89, 195205), by our own code, with the static permittivity. Band edges are the perfect crystal's in the same functional, a hybrid's from a coarse mesh plus r²SCAN's change to a fine one, and they aren't shifted to the measured gap. As a check of the size, r²SCAN's lowest structures were relaxed again in the large cell. There is no spin–orbit coupling, dispersion term or vibrational energy. Each run's spin is collinear and fixed. Open shells with no net spin were tried only on dangling bonds in a covalent crystal, or where some moments had turned over by themselves. Holes on separate anions were mostly tried only with parallel spins, so their net spin is undecided.", "known_error": "Against 60 measured levels of pairs, most of them in Si and none a deep one in an oxide, this method's HSE06 missed by 0.09 eV on average and by at most 0.42, so close levels or spins may be in the wrong order, and 14 of the 60 came out metastable or at or beyond a band's edge. Against 18 measured binding energies HSE06 missed by 0.21 eV on average and by at most 0.74, nearly always binding too strongly. Other functionals' values weren't checked against measurements. Levels in wide-gap oxides and nitrides are probably less sure, since they move with the share of exact exchange. The large cell moved about 95% of r²SCAN's levels and bindings by 0.09 eV or less, though it tends to move a layered host's further. Searching 61 defects again, with three times the random moves, found a lower state in HSE06 for 5 of them, by 0.2 to 0.5 eV, and at 7 of 183 stable charges.", "definitions": "The two parts are nearest neighbours of their kinds of site, and an interstitial lies beside its partner or on an atom beside it. A binding energy is the separate parts' energy less the pair's, so it's positive where they attract. At a fixed charge the parts share it in the cheapest way that their counted states allow, which may leave a hole (h⁺) or an electron (e⁻) to the crystal. At a given Fermi level each has its own stable charge, and electrons come and go at that level. A neutral defect is the lowest of its neutral state and its charged ones with their carriers given to the crystal, at the band's edge or self-trapped. Each charge has the lowest sites, shape and spin that were found for it, so a level may join states on unlike sites. Levels are thermodynamic. Stable charges, structures and unlabelled values are HSE06's. A level at or just beyond an edge is of a localised state, and may lie inside the real gap, above all where HSE06's is too narrow. Another functional's values are for the same charges, from its own valence band, and may lie outside its own gap. They're left out where no such state was obtained in it, or its lowest isn't counted. A state isn't counted if a carrier has over 30% of its weight spread on the far half of the atoms, so shallow, hydrogen-like levels are missing, and such a donor or acceptor shows as charged across the gap. Nor is one in which the host breaks down at an extreme charge, by joining its anions with more holes than the parts bring or by further atoms leaving their sites, though most that have a milder charge's shape do count, as do most pairs with v_O at +2. Such states weren't searched in full. A state's energy is its cell's less the perfect cell's, with its electrons exchanged at the valence band's top and no reservoir for its atoms. Its nearest atoms are in Å from its middle. An atom's moment is the spin in its share of the cell, which can be a neighbour's dangling bond's. A small v is a vacancy.", "notes_with_values_in_HSE06_unless_they_name_another_method": [], "band_gap_eV": {"HSE06": 1.35, "r2SCAN": 0.96}, "binding_energies": {"at_fixed_charge": [{"reaction": "In_Ga(0) + N_As(0) → In_Ga–N_As(0)", "binding_eV": {"HSE06": 0.27, "r2SCAN": 0.3, "r2SCAN_in_the_large_cell": 0.29}}], "by_fermi_level_in_HSE06": [{"fermi_level": "the valence band's top", "reaction": "In_Ga(0) + N_As(0) → In_Ga–N_As(0)", "binding_eV": {"HSE06": 0.27}}, {"fermi_level": "mid-gap", "reaction": "In_Ga(0) + N_As(0) → In_Ga–N_As(0)", "binding_eV": {"HSE06": 0.27}}, {"fermi_level": "the conduction band's bottom", "reaction": "In_Ga(0) + N_As(0) → In_Ga–N_As(0)", "binding_eV": {"HSE06": 0.27}}], "between_neutral_defects_in_HSE06": {"binding_eV": {"HSE06": 0.27}, "with_their_carriers_in_the_crystal": []}, "further_apart_in_r2SCAN": {"charge": 0, "about": "Some pairings beyond nearest neighbours, on the nearest pair's kinds of site, each relaxed once at its spin, with no search. A negative energy means that it's bound more strongly.", "pairings": [{"sites_apart_Å": 4.7, "energy_above_the_nearest_pair_eV": {"r2SCAN": 0.32}}]}}, "stable_charges_in_HSE06": [0], "charge_transition_levels": [], "parts_alone": {"In_Ga": {"stable_charges_in_HSE06": [0], "charge_transition_levels": []}, "N_As": {"stable_charges_in_HSE06": [0], "charge_transition_levels": []}}, "states": [{"method": "HSE06, with r²SCAN's change to the finer mesh in its energy", "charge": 0, "stable_for_fermi_levels_eV": [0.0, 1.35], "net_spin_μB": 0, "structure": "One In lies 0.35 Å from a 4-fold site of Ga, with 1 N at 2.26 Å and 3 As at 2.63 Å. One N lies on a 4-fold site of As, with 3 Ga at 2.03 to 2.04 Å and 1 In at 2.26 Å. Those two atoms are 2.26 Å apart.", "energy_eV": {"HSE06": 2656.721}, "of_which_Kumagai_Oba_correction_eV": 0, "nearest_atoms": ["In 0.65 -0.65 0.65", "N -0.65 0.65 -0.65", "Ga -1.79 1.79 0.59", "Ga 0.59 1.79 -1.79", "Ga -1.79 -0.59 -1.79", "As -0.63 -2.28 2.28", "As 2.28 -2.28 -0.63", "As 2.28 0.63 2.28"]}], "search": {"charges_tried": [-2, -1, 0, 1, 2], "r2SCAN_relaxations_in_the_small_cell": 212, "r2SCAN_relaxations_in_the_main_cell": 6, "HSE06_relaxations": 2}, "host_crystal": {"lattice": "relaxed in r²SCAN", "primitive_cell_Å": ["2.8335 -2.8335 0.0000", "-2.8335 0.0000 -2.8333", "2.8335 2.8335 0.0000"], "atoms_Å": ["Ga 0.0000 0.0000 0.0000", "As 1.4167 -1.4167 -1.4167"], "static_permittivity_in_r2SCAN_xx_yy_zz": [13.6, 13.6, 13.6], "supercells": {"small": {"atoms": 64, "nearest_image_Å": 11.3}, "main": {"atoms": 216, "nearest_image_Å": 17.0, "matrix": [[3, 6, 3], [3, 0, 3], [3, 0, -3]], "k_point": [0.23, -0.23, -0.25]}, "large": {"atoms": 440, "nearest_image_Å": 23.7}}}, "run_times": ["search of many r²SCAN relaxations, four at a time, in the small cell, 7 runs (64 atoms): 1,136 to 3,889 s each on 16 vCPUs (AMD EPYC, Intel Xeon).", "r²SCAN relaxation, in the main cell: 72 s on 32 vCPUs (AMD EPYC).", "r²SCAN relaxation, in the main cell, 7 runs: 7 to 12 s each on one H100.", "HSE06 band edges, in the primitive cell (2 atoms): 15 s on 32 vCPUs (AMD EPYC).", "r²SCAN band edges, in the primitive cell, 2 runs (2 atoms): 6 to 25 s each on 32 vCPUs (AMD EPYC).", "HSE06 relaxation, in the main cell, 3 runs: 16 to 42 s each on one H100.", "r²SCAN single point, in the main cell on 2×2×2 k-points: 273 s on 32 vCPUs (AMD EPYC).", "r²SCAN single point, in the main cell on 2×2×2 k-points, 5 runs: 11 to 20 s each on one H100.", "r²SCAN single point, in the main cell, 2 runs: 5 to 8 s each on one H100.", "r²SCAN relaxation, in the large cell, 2 runs: 14 to 18 s each on one H100."]}